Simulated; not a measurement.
{"formula": "Ta5Si3", "space_group": "I4/mcm", "property": "relaxed structure and ground state", "method": {"name": "PBEsol", "program": "dft", "in_general": "The crystal is relaxed with density functional theory in a plane-wave PAW code, using PBEsol, a GGA functional, with spin. DFT starts from a learned potential's guess (PET-MAD or PET-OMat) where that lies near the starting structure, and from the starting structure too where the guess goes far. A few collinear magnetic orders are tried wherever a moment survives, and the relaxation keeps the starting symmetry unless such an order lowers it. All this is at 0 K, for perfectly ordered crystals, without zero-point energy, spin–orbit coupling, a Hubbard U or long-range dispersion forces."}, "values": {"volume_Å3_per_atom": 15.62, "density_g_per_cm3": 13.15, "formation_energy_eV_per_atom": -0.671, "band_gap_eV": 0.0, "magnetic_order": "none"}, "structure": {"cell": {"a": 6.504, "c": 11.812}, "sites": [["Ta", "4c", 0, 0, 0], ["Ta", "16l", 0.1647, 0.6647, 0.1503], ["Si", "4a", 0, 0, 0.25], ["Si", "8h", 0.3698, 0.8698, 0]], "relaxed_in": "PBEsol", "starting_structure": "a measured one from the Crystallography Open Database", "before_relaxation": {"space_group": "I4/mcm", "cell": {"a": 6.517, "c": 11.873}, "sites": [["Ta", "4c", 0, 0, 0], ["Ta", "16l", 0.166, 0.666, 0.15], ["Si", "4a", 0, 0, 0.25], ["Si", "8h", 0.375, 0.875, 0]]}}, "measured": ["Measured at an unlisted temperature: a = 6.517 Å and c = 11.873 Å (Planseeberichte für Pulvermetallurgie 9, 54, 1961; COD 1528331). The relaxed volume is 0.9% smaller. In the measured cell, the relaxed fractional coordinates put every atom within 0.05 Å of its measured place. One Si atom's nearest Si in the measured crystal lies at 2.30 Å, and in the relaxed one those two lie 2.40 Å apart. Either the calculation or the measurement may be at fault, since published coordinates are often much less sure than the cell."], "notes_on_the_results": {"notes": ["Relaxed Ta₅Si₃: space group I4/mcm, 16 atoms in the primitive cell, 15.62 Å³ per atom, 13.15 g/cm³", "Neighbours: Ta1 has 6 Si (4 at 2.55 and 2 at 2.95 Å) and 8 Ta at 3.01 Å. Ta2 has 5 Si (1 at 2.59, 2 at 2.62 and 2 at 2.70 Å) and 10 Ta at 2.83 to 3.44 Å. Si1 has 10 Ta (8 at 2.70 and 2 at 2.95 Å). Si2 has 1 Si at 2.40 Å and 8 Ta (2 at 2.55, 2 at 2.59 and 4 at 2.62 Å).", "Formation energy: −0.671 eV per atom, from bcc Ta (space group Im-3m) and Si (space group Fd-3m).", "Magnetism: no moments. No lower state came from starting with parallel spins.", "Band gap (PBEsol): none, so it is a metal. The density of states at the Fermi level, averaged over about 0.1 eV, is 0.36 per eV per atom."]}, "run_times": {"this_calculation": ["PBEsol single point, 5 runs (16 atoms): from 14 s (147 k-points, spin-polarised, light settings) to 35 s (432 k-points) on 4 vCPUs (Intel Xeon), summing to 1.7 min.", "PBEsol relaxation (16 atoms, 144 k-points, 7 steps): 28 s on 4 vCPUs (Intel Xeon).", "PBEsol relaxation (16 atoms, 432 k-points, 3 steps): 6 s on 16 vCPUs (AMD EPYC).", "PBEsol single point with band energies (16 atoms, 200 k-points, bands at 90 k-points): 8 s on 16 vCPUs (Intel Xeon).", "Together these used 13 vCPU-minutes."]}}